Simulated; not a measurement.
{"formula": "TaVAl2", "space_group": "P4/mmm", "property": "optical response and colour of a metal", "method": {"name": "r²SCAN", "program": "dft", "known_error": "In our tests on 21 metals, its reflectance near 633 nm missed the measured one by 4 percentage points in the median, but by 19 to 28 in copper, TiN and AuAl₂, and in an earlier test by 38 in VN."}, "notes": ["The spectrum is that of independent particles, without local fields or spin–orbit coupling. The free electrons' damping isn't calculated, but taken as 0.1 eV. The transitions between bands are smeared by 0.1 eV, and their lifetimes, which would smooth peaks and dips, are left out.", "A reflectance is a flat surface's at normal incidence, and the colour is that of its mirror reflection in daylight. They and ε are means over polarisations. The film is free-standing and has that mean ε, and the sunlight is AM1.5G. The sphere is far smaller than the wavelength, and a value for a range is a mean over photon energy.", "These are the figures of the magnetic order that is given, and can change much with that order. The plasma energy and colour can be far off if the moments are false.", "The lowest plasmon is taken as the first energy at which ε₁ rises through zero with an ε₂ under 2, or under 5 if that zero is sharp. The strongest peak of energy loss can lie far higher. Over 8 eV ε₁ often grazes zero, so the plasmon can be many eV wide, and another zero could have counted. Its energy hasn't been tested against measurement."], "caution": "The crystal's structure or ground state is in some doubt; see the notes after the results.", "structure": {"cell": {"a": 3.876, "c": 4.11}, "sites": [["Ta", "1a", 0, 0, 0], ["V", "1c", 0.5, 0.5, 0], ["Al", "2e", 0, 0.5, 0.5]], "relaxed_in": "r²SCAN", "starting_structure": "a calculated one from the Alexandria database"}, "values": {"unscreened_plasma_energy_of_free_electrons_eV": 3.97, "least_unscreened_plasma_energy_over_polarisations_eV": 2.9, "polarisation_of_plasmon_and_onset": "along c", "lowest_plasmon_eV": 17.12, "interband_onset_eV": null, "reflectance_percent": {"450 nm": 49, "550 nm": 54, "633 nm": 60, "650 nm": 62}, "permittivity_at_633_nm": {"ε1": -6.6, "ε2": 19}, "interband_ε2": {"0.5 eV": 94, "0.75 eV": 61, "1 eV": 46, "1.25 eV": 38, "1.5 eV": 31, "2 eV": 18, "3 eV": 14, "5 eV": 9.0}, "plasmonic_quality_−ε1/ε2_at_633_nm": 0.35, "colour_CIELAB": {"L*": 79, "a*": 2, "b*": 6, "C*": 6}, "sunlight_absorbed_by_an_opaque_piece_percent": 38, "daylight_through_a_10_nm_film_percent": 26, "width_of_hyperbolic_range_eV": 0.0, "absorption_of_a_small_sphere_in_water_um2_per_um3": {"400 to 700 nm": 16, "700 to 1350 nm": 4.2}, "mean_interband_ε2_from_800_to_2500_nm": 51}, "ground_state": {"method": "r²SCAN", "program": "dft", "energy_above_hull_meV_per_atom": 59, "magnetic_order": "antiferromagnetic"}, "notes_on_the_results": {"notes": ["The free electrons' plasma energy is 3.97 eV (2.9 across c and 5.5 along c). The plasmon is given for light polarised along c, where the crystal conducts best. That polarisation's ε₁ first rises through zero at 3.09 eV, but with an ε₂ of 13 that is too damped to count as a plasmon. The lowest zero that is sharp, or has little loss, is the plasmon at 17.12 eV.", "For light polarised along c, the ε₂ of the transitions between bands is already over 1 at 0.3 eV, the lowest energy that is looked at, so no onset is given. A clear window, in which it stays under 1 just above the plasmon, is looked for only where the plasmon lies under 5 eV.", "At 633 nm, depending on the polarisation, it reflects 62% across c and 58% along c, a contrast of 4 points.", "The absorption of a small sphere of it in water has no strong, clear peak between 0.5 and 5 eV, but rises to 52 μm² per μm³ by 5 eV. The sphere's plasmon needs ε₁ near −3.5 and a small ε₂.", "From 5.81 eV to 6.36 eV, ε₁ is negative for one polarisation and positive for another, and that is the widest of several such stretches. But to count as hyperbolic it has to be larger in size than ε₂ in both, and no such range is 0.05 eV wide. Within that stretch it comes nearest at 6.12 eV, where ε is −2.4 + 9.2i across c and 1.4 + 9.0i along c.", "The remaining notes are on the crystal's structure and ground state.", "Only some starts reach its moments, and DFT often gives such a metal moments that the real one lacks, so this one's may not be real."]}, "run_times": {"this_property": ["r²SCAN single point with independent-particle optics (8 atoms, 700 k-points, 175-point k-mesh for the optics, 92 bands, k·p interpolation between the k-points, spin-polarised): 57 s on 4 vCPUs (AMD EPYC)."]}}